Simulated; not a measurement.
{"formula": "CrAl4", "space_group": "I4/m", "property": "orbital make-up of the electronic states", "method": {"name": "r²SCAN, with Löwdin's projections of the states", "program": "our DFT code", "known_error": "In our tests on 61 crystals, our DFT code and VASP agreed within 0.05 eV on a centre and 1 point on a share nine times in ten, but another choice of orbitals often changes a share by 10 to 60% of itself, and typically moves a centre by 0.1 eV, or by 0.3 for an early metal's d and 0.7 for a metal's p."}, "notes": ["Our DFT code projects the states on free atoms' orbitals, made orthogonal by Löwdin's method, and our own script averages over energy, so counts and shares are approximate.", "A shell's centre is the mean energy of the middle 80% of its filled states, over all its element's atoms, and its marks are the means around their 10% and 90% points. Its count includes its share of the bonds, so a formally empty shell has one too.", "Energies are from the Fermi level, and states are counted down to −17 eV. A shell may have gaps between its marks, so its centre is a mean and needn't be a level. Weight in a distant band can pull a mark far out, and the centre too.", "Densities of states are of both spins, and are converged to about 5%, except beside narrow peaks and in dips. Those at the Fermi level are averaged over about 0.1 eV, so beside a steep edge they take in its tail.", "The rest of the states lies in shells that aren't named, such as most elements' outer s, or in no orbital, as between the atoms. Most metals' empty p shells aren't projected on, so their neighbours' counts and shares take in part of that weight.", "The remaining notes are on the crystal's structure and ground state.", "r²SCAN puts the magnetic metals Cr, Fe and Co too low in energy beside many of their compounds, so one that has been made can seem unstable, most of all where that element is among its competing phases.", "r²SCAN can give a metal moments that are too large, or that the real one lacks, and can choose the wrong order."], "structure": {"cell": {"a": 6.296, "c": 3.793}, "sites": [["Cr", "2a", 0, 0, 0], ["Al", "8h", 0.2035, 0.3952, 0]], "relaxed_in": "r²SCAN", "starting_structure": "a calculated one from the Alexandria database"}, "values": {"filled_shells": {"Cr 3d": {"electrons_per_atom": 5.3, "centre_eV": -1.89, "lower_mark_eV": -4.2, "upper_mark_eV": -0.6}, "Al 3p": {"electrons_per_atom": 2.2, "centre_eV": -4.23, "lower_mark_eV": -8.6, "upper_mark_eV": -0.9}}, "states_at_the_fermi_level_per_eV_per_atom": 0.44, "mean_states_per_eV_per_atom_in_ranges_from_the_fermi_level": {"−1.5 to 0 eV": 0.55, "−0.3 to 0 eV": 0.4, "0 to 0.3 eV": 0.44, "0 to 1.5 eV": 0.4}, "shares_at_the_fermi_level_percent": {"Al 3p": 48, "Cr 3d": 31, "the rest": 20}, "states_at_the_fermi_level_per_eV_per_atom_of_its_element": {"Cr 3d": 0.68, "Al 3p": 0.26}}, "ground_state": {"method": "r²SCAN", "program": "our DFT code", "energy_above_hull_meV_per_atom": 58, "magnetic_order": "antiferromagnetic"}, "notes_on_the_results": {"notes": ["Within 1.5 eV of the Fermi level the density of states, per eV and atom and averaged over about 0.1 eV, is highest (0.77) at −1.20 eV. Within 1.5 eV of the Fermi level it is lowest (0.34) at +0.35 eV."]}, "run_times": {"this_property": ["Our DFT code, r²SCAN single point with density of states (10 atoms, 324 k-points, 2,057-point k-mesh for the density of states, spin-polarised): 15 s on 16 vCPUs (AMD EPYC)."]}}